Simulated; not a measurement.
{"formula": "RhPtIn", "space_group": "P6_3/mmc", "property": "plasma frequency and Fermi velocity", "method": {"name": "r²SCAN", "program": "The DFT code and BoltzTraP2 26.3.1", "known_error": "In our tests on 28 metals, its plasma frequencies missed the measured ones by 13% in the median and were mostly too high, most of all in the magnets Fe and FeSn, at 1.7 and 2.6 times the measured."}, "notes": ["BoltzTraP2 interpolated the bands from 396 irreducible k-points. The sums over the Fermi surface are at 300 K, without spin–orbit coupling. The plasma frequency is Drude's, unscreened. All electrons are taken to have one mean free path λ, which isn't calculated. Correlations that make electrons heavier are left out."], "values": {"plasma_frequency_eV": 3.78, "rms_fermi_velocity_1e5_m_per_s": 3.79, "resistivity_times_mean_free_path_1e-16_ohm_m2": 15.5, "lowest_plasma_frequency_eV": 3.02, "highest_plasma_frequency_eV": 4.96, "resistivity_times_mean_free_path_along_best_axis_1e-16_ohm_m2": 9.81, "resistivity_times_mean_free_path_along_worst_axis_1e-16_ohm_m2": 21.9}, "structure": {"cell": {"a": 4.546, "c": 5.448}, "sites": [["Rh", "2c", "1/3", "2/3", 0.25], ["Pt", "2a", 0, 0, 0], ["In", "2d", "1/3", "2/3", 0.75]], "relaxed_in": "r²SCAN", "starting_structure": "a calculated one from the Alexandria database"}, "ground_state": {"method": "r²SCAN", "program": "dft", "energy_above_hull_meV_per_atom": 105, "magnetic_order": "none"}, "notes_on_the_results": {"notes": ["The plasma frequency is 3.02 eV in the ab plane and 4.96 along c, with a root mean square of 3.78. On their own k-mesh, these sums have 0.62 states per eV and atom at the Fermi level.", "The resistivity times λ is 21.9 × 10⁻¹⁶ Ω m² in the ab plane and 9.81 along c, with a harmonic mean of 15.5."]}, "run_times": {"this_property": ["r²SCAN single point with band energies, 4 runs (6 atoms, 567 k-points): from 8 s (bands at 70 k-points) to 24 s (bands at 320 k-points) on 4 vCPUs (AMD EPYC), summing to 64 s.", "r²SCAN single point with band energies (6 atoms, 567 k-points, bands at 396 k-points): 11 s on 16 vCPUs (AMD EPYC).", "BoltzTraP2, band interpolation and Boltzmann transport, 3 runs (6 atoms, 5 bands): from 8 s (70 irreducible k-points) to 11 s (396 irreducible k-points) on 4 vCPUs (AMD EPYC), summing to 28 s.", "Together these used 9.1 vCPU-minutes."]}}